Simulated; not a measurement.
{"material": "La(001) on ZrN(001) (rock salt structure)", "family": "metal films on conducting carbides and nitrides", "design": {"metal": "La(001)", "substrate": "ZrN(001)"}, "interface": "La(001) on ZrN(001) (rock salt structure)", "metal_structure": "fcc", "model": "A clean film on a clean face, at 0 K. It is strained to a common cell with at least six of its atoms to a layer, and never to a smaller one or a multiple of that, even where the two lattices match, so it usually meets the face at many different sites. The work of adhesion is the work to part them, or twice the metal's surface energy if that is less. The contact angle follows from it by the Young–Dupré equation.", "method": "r²SCAN+rVV10 with PAW at 450 eV, in the DFT code. The learned potential PET-MAD searched for the face's reconstruction and the film's placing, and DFT relaxed the lowest that it found, with the ceramic's lower half held and the film's outer layers rigid. There is no dipole correction. Each material's crystal and surface energy, and an insulator's band edges, were calculated once beforehand, and aren't among this design's timed runs.", "check_against_measurements": {"summary": "The work of adhesion was compared with published wetting, mostly read at second hand (Samsonov 1980, Xiao 1996, Nicholas 1998, Frage 2002, and others). Nearly all is of liquid drops, whose works were divided by 0.78, the median ratio of the liquids' measured tensions to the calculated surface energies. Only six pairs on these crystals were scored, too few for a verdict. Changes between Ag, Cu, Co and Ni on TiN were 0.89 J/m² off, against 1.68 for predicting none. The one change of substrate was 2.7 J/m² off, against a single doubtful angle for Co on ZrN, so the least change is supported only for a change of metal. On TiN and TiC, Ag, Cu, Co and Sn came out 0.5 to 1.2 J/m² too high. Pairs that reacted in the laboratory or were disputed were left out, though some are allowed here, such as Co on TiC. The angle was not scored, and the height is unchecked. Those six are all on the rock salt structure. Two that were found later, Cu on Mo₂C and Ag on Ti₂SnC, were missed by 0.1 and 0.2 J/m². The second was calculated to wet fully, so its value is just twice silver's surface energy. The other structures are unchecked, as are films of Sb, Bi and compounds.", "properties": {"work of adhesion": {"bar": "missed, with an error in a change of 1.30 J/m² where at most 0.45 was allowed, on 4 independent changes where 8 were needed", "least_change_taken_as_resolved": "1.5 J/m²"}}}, "caution": "Some of these results are doubtful; see the notes after them.", "work_of_adhesion_J_per_m2": 1.68, "work_to_part_J_per_m2": 1.82, "work_to_part_before_sides_relax_J_per_m2": 2.29, "work_to_part_by_PET_MAD_J_per_m2": 1.31, "given_back_as_sides_relax_J_per_m2": {"film": 0.32, "ceramic": 0.15}, "contact_angle_degrees": 0, "metal_surface_energy_J_per_m2": 0.84, "ceramic_surface_energy_mean_of_both_faces_J_per_m2": 1.92, "first_layer_above_highest_ceramic_atom_angstrom": 2.65, "first_layer_to_nearest_ceramic_atom": {"La–Zr": {"least_angstrom": 3.3, "mean_angstrom": 3.4, "film_atoms": 9, "film_atoms_near_the_least": 9, "near_means_within_angstrom": 0.35}, "La–N": {"least_angstrom": 2.67, "mean_angstrom": 2.72, "film_atoms": 9, "film_atoms_near_the_least": 9, "near_means_within_angstrom": 0.35}}, "in_the_top_angstrom_of_a_cell_of_the_bare_face": "1 N and 1 Zr", "area_angstrom2": 125.7, "film_principal_strains": [0.0602, -0.037], "angle_as_laid_between_film_shortest_in_plane_bond_and_face_shortest_repeat_degrees": 33.7, "k_mesh": [3, 3, 1], "structure_relaxed_by_PET_MAD": {"cell_angstrom": [[6.473, 9.71, 0.0], [-6.473, 9.71, 0.0], [0.0, 0.0, 28.888]], "elements": ["Zr", "Zr", "Zr", "Zr", "Zr", "Zr", "Zr", "Zr", "Zr", "Zr", "Zr", "Zr", "N", "N", "N", "N", "N", "N", "N", "N", "N", "N", "N", "N", "Zr", "Zr", "Zr", "Zr", "Zr", "Zr", "Zr", "Zr", "Zr", "Zr", "Zr", "Zr", "N", "N", "N", "N", "N", "N", "N", "N", "N", "N", "N", "N", "Zr", "Zr", "Zr", "Zr", "Zr", "Zr", "Zr", "Zr", "Zr", "Zr", "Zr", "Zr", "N", "N", "N", "N", "N", "N", "N", "N", "N", "N", "N", "N", "Zr", "Zr", "Zr", "Zr", "Zr", "Zr", "Zr", "Zr", "Zr", "Zr", "Zr", "Zr", "N", "N", "N", "N", "N", "N", "N", "N", "N", "N", "N", "N", "La", "La", "La", "La", "La", "La", "La", "La", "La", "La", "La", "La", "La", "La", "La", "La", "La", "La", "La", "La", "La", "La", "La", "La", "La", "La", "La", "La", "La", "La", "La", "La", "La", "La", "La", "La"], "positions_angstrom": [[-1.618, 8.091, 5.649], [-1.618, 11.328, 5.649], [-1.618, 14.564, 5.649], [-4.855, 11.328, 5.649], [1.618, 4.854, 5.649], [1.618, 8.091, 5.649], [1.618, 11.328, 5.649], [1.618, 14.564, 5.649], [-4.855, 8.091, 5.649], [4.855, 8.091, 5.649], [4.855, 11.328, 5.649], [-1.618, 4.854, 5.649], [-3.236, 9.709, 5.5], [-3.236, 12.946, 5.5], [3.237, 6.472, 5.5], [0.0, 3.236, 5.5], [0.0, 6.472, 5.5], [0.0, 9.709, 5.5], [0.0, 12.946, 5.5], [0.0, 16.182, 5.5], [-6.473, 9.709, 5.5], [3.237, 9.709, 5.5], [3.237, 12.946, 5.5], [-3.236, 6.472, 5.5], [-3.236, 6.473, 7.828], [-3.236, 9.71, 7.828], [-3.236, 12.946, 7.828], [0.0, 0.0, 7.828], [0.0, 3.236, 7.828], [0.0, 6.473, 7.828], [0.0, 9.71, 7.828], [0.0, 12.946, 7.828], [0.0, 16.183, 7.828], [3.236, 6.473, 7.828], [3.236, 9.71, 7.828], [3.236, 12.946, 7.828], [-1.618, 8.091, 7.828], [-1.618, 11.328, 7.828], [-1.618, 14.564, 7.828], [-4.855, 11.328, 7.828], [1.618, 4.855, 7.828], [1.618, 8.091, 7.828], [1.618, 11.328, 7.828], [1.618, 14.564, 7.828], [-4.855, 8.091, 7.828], [4.855, 8.091, 7.828], [4.855, 11.328, 7.828], [-1.618, 4.855, 7.828], [-1.611, 8.093, 10.08], [-1.619, 11.33, 10.115], [-1.616, 14.569, 10.128], [-4.861, 11.332, 10.088], [1.624, 4.854, 10.13], [1.62, 8.096, 10.137], [1.63, 11.333, 10.125], [1.615, 14.567, 10.087], [-4.864, 8.091, 10.113], [4.837, 8.091, 10.134], [4.859, 11.324, 10.133], [-1.614, 4.861, 10.119], [-3.236, 9.709, 10.17], [-3.231, 12.948, 10.178], [3.236, 6.472, 10.197], [0.001, 3.24, 10.176], [0.011, 6.473, 10.182], [0.011, 9.716, 10.176], [0.004, 12.946, 10.167], [-0.006, 16.185, 10.175], [-0.005, -0.004, 10.181], [3.239, 9.712, 10.192], [3.247, 12.949, 10.184], [-3.233, 6.476, 10.172], [-3.239, 6.489, 12.359], [-3.238, 9.7, 12.346], [-3.231, 12.932, 12.403], [0.011, -0.017, 12.406], [0.008, 3.237, 12.402], [-0.007, 6.484, 12.404], [-0.026, 9.727, 12.393], [0.02, 12.933, 12.389], [0.006, 16.194, 12.403], [3.224, 6.45, 12.456], [3.23, 9.726, 12.468], [3.26, 12.982, 12.401], [-1.613, 8.099, 12.353], [-1.641, 11.306, 12.45], [-1.584, 14.558, 12.43], [-4.855, 11.323, 12.364], [1.63, 4.832, 12.454], [1.588, 8.101, 12.456], [1.636, 11.363, 12.435], [1.625, 14.569, 12.359], [-4.836, 8.09, 12.491], [4.833, 8.082, 12.422], [4.89, 11.327, 12.438], [-1.633, 4.889, 12.451], [-1.248, 20.891, 15.16], [1.588, 23.95, 15.229], [-1.643, 24.558, 15.193], [-4.791, 27.459, 15.222], [4.505, 27.385, 15.184], [1.202, 27.73, 15.185], [-1.884, 30.688, 15.185], [-4.615, 21.329, 15.176], [-1.11, 33.912, 15.122], [0.073, 17.361, 18.046], [1.896, 20.661, 17.901], [-1.185, 22.978, 18.059], [-4.561, 24.402, 17.834], [4.212, 23.862, 18.1], [1.008, 26.145, 18.038], [-2.384, 27.589, 17.764], [3.207, 29.322, 18.147], [0.016, 30.572, 18.111], [-0.829, 19.955, 20.772], [1.329, 23.191, 20.772], [-1.548, 25.349, 20.772], [-4.425, 27.507, 20.772], [3.487, 26.428, 20.772], [0.61, 28.586, 20.772], [-2.267, 30.743, 20.772], [-3.706, 22.112, 20.772], [-0.11, 33.98, 20.772], [-0.469, 17.258, 23.388], [1.689, 20.494, 23.388], [-1.188, 22.652, 23.388], [-4.065, 24.81, 23.388], [3.846, 23.731, 23.388], [0.969, 25.888, 23.388], [-1.908, 28.046, 23.388], [3.127, 29.125, 23.388], [0.25, 31.283, 23.388]]}, "structure_relaxed_by_DFT": {"cell_angstrom": [[6.473, 9.71, 0.0], [-6.473, 9.71, 0.0], [0.0, 0.0, 28.888]], "elements": ["Zr", "Zr", "Zr", "Zr", "Zr", "Zr", "Zr", "Zr", "Zr", "Zr", "Zr", "Zr", "N", "N", "N", "N", "N", "N", "N", "N", "N", "N", "N", "N", "Zr", "Zr", "Zr", "Zr", "Zr", "Zr", "Zr", "Zr", "Zr", "Zr", "Zr", "Zr", "N", "N", "N", "N", "N", "N", "N", "N", "N", "N", "N", "N", "Zr", "Zr", "Zr", "Zr", "Zr", "Zr", "Zr", "Zr", "Zr", "Zr", "Zr", "Zr", "N", "N", "N", "N", "N", "N", "N", "N", "N", "N", "N", "N", "Zr", "Zr", "Zr", "Zr", "Zr", "Zr", "Zr", "Zr", "Zr", "Zr", "Zr", "Zr", "N", "N", "N", "N", "N", "N", "N", "N", "N", "N", "N", "N", "La", "La", "La", "La", "La", "La", "La", "La", "La", "La", "La", "La", "La", "La", "La", "La", "La", "La", "La", "La", "La", "La", "La", "La", "La", "La", "La", "La", "La", "La", "La", "La", "La", "La", "La", "La"], "positions_angstrom": [[-1.618, 8.091, 5.649], [-1.618, 11.328, 5.649], [-1.618, 14.564, 5.649], [-4.855, 11.328, 5.649], [1.618, 4.854, 5.649], [1.618, 8.091, 5.649], [1.618, 11.328, 5.649], [1.618, 14.564, 5.649], [-4.855, 8.091, 5.649], [4.855, 8.091, 5.649], [4.855, 11.328, 5.649], [-1.618, 4.854, 5.649], [-3.236, 9.709, 5.5], [-3.236, 12.946, 5.5], [3.237, 6.472, 5.5], [0.0, 3.236, 5.5], [0.0, 6.472, 5.5], [0.0, 9.709, 5.5], [0.0, 12.946, 5.5], [0.0, 16.182, 5.5], [-6.473, 9.709, 5.5], [3.237, 9.709, 5.5], [3.237, 12.946, 5.5], [-3.236, 6.472, 5.5], [-3.236, 6.473, 7.828], [-3.236, 9.71, 7.828], [-3.236, 12.946, 7.828], [0.0, 0.0, 7.828], [0.0, 3.236, 7.828], [0.0, 6.473, 7.828], [0.0, 9.71, 7.828], [0.0, 12.946, 7.828], [0.0, 16.183, 7.828], [3.236, 6.473, 7.828], [3.236, 9.71, 7.828], [3.236, 12.946, 7.828], [-1.618, 8.091, 7.828], [-1.618, 11.328, 7.828], [-1.618, 14.564, 7.828], [-4.855, 11.328, 7.828], [1.618, 4.855, 7.828], [1.618, 8.091, 7.828], [1.618, 11.328, 7.828], [1.618, 14.564, 7.828], [-4.855, 8.091, 7.828], [4.855, 8.091, 7.828], [4.855, 11.328, 7.828], [-1.618, 4.855, 7.828], [-1.602, 8.09, 10.08], [-1.619, 11.326, 10.128], [-1.614, 14.58, 10.133], [-4.861, 11.335, 10.088], [1.63, 4.856, 10.137], [1.628, 8.092, 10.155], [1.636, 11.324, 10.134], [1.617, 14.557, 10.083], [-4.863, 8.094, 10.145], [4.841, 8.094, 10.14], [4.859, 11.316, 10.148], [-1.614, 4.857, 10.128], [-3.233, 9.709, 10.155], [-3.231, 12.947, 10.162], [3.24, 6.473, 10.184], [-0.0, 3.238, 10.161], [0.006, 6.473, 10.158], [0.006, 9.714, 10.163], [0.002, 12.943, 10.146], [-0.005, 16.185, 10.155], [-0.005, -0.001, 10.173], [3.241, 9.709, 10.186], [3.244, 12.946, 10.168], [-3.231, 6.476, 10.149], [-3.244, 6.477, 12.355], [-3.241, 9.701, 12.364], [-3.226, 12.932, 12.392], [0.041, 0.004, 12.429], [0.004, 3.237, 12.396], [-0.003, 6.478, 12.396], [-0.028, 9.714, 12.405], [0.011, 12.937, 12.368], [0.035, 16.193, 12.394], [3.221, 6.444, 12.46], [3.228, 9.717, 12.462], [3.255, 12.986, 12.413], [-1.609, 8.094, 12.318], [-1.642, 11.304, 12.425], [-1.573, 14.557, 12.395], [-4.85, 11.331, 12.322], [1.635, 4.831, 12.428], [1.582, 8.096, 12.429], [1.63, 11.359, 12.398], [1.623, 14.564, 12.322], [-4.824, 8.092, 12.473], [4.842, 8.081, 12.391], [4.893, 11.334, 12.412], [-1.64, 4.887, 12.423], [-1.403, 20.976, 15.126], [1.583, 23.897, 15.133], [-1.637, 24.671, 15.14], [-4.743, 27.447, 15.176], [4.682, 27.373, 15.055], [1.252, 27.667, 15.148], [-1.881, 30.669, 15.144], [-4.701, 21.335, 15.076], [-1.045, 33.906, 15.088], [-0.49, 17.147, 18.207], [1.586, 20.406, 17.876], [-1.103, 22.716, 18.154], [-4.19, 24.544, 17.842], [3.73, 23.717, 18.172], [0.96, 25.871, 18.203], [-1.933, 27.85, 17.863], [3.137, 29.129, 18.247], [0.132, 31.204, 18.18], [-0.859, 19.893, 20.518], [1.299, 23.129, 20.518], [-1.578, 25.287, 20.518], [-4.455, 27.445, 20.518], [3.457, 26.366, 20.518], [0.58, 28.524, 20.518], [-2.297, 30.681, 20.518], [-3.736, 22.05, 20.518], [-0.14, 33.918, 20.518], [-0.499, 17.196, 23.134], [1.659, 20.432, 23.134], [-1.218, 22.59, 23.134], [-4.095, 24.748, 23.134], [3.816, 23.669, 23.134], [0.939, 25.826, 23.134], [-1.938, 27.984, 23.134], [3.097, 29.063, 23.134], [0.22, 31.221, 23.134]]}, "work_of_adhesion_is_capped": "The calculated work to part is larger than the metal's own work of cohesion, so the work of adhesion is the latter. The work to part is the interface's, and a margin of under about 0.1 J/m² doesn't settle which would break first.", "notes_on_the_results": {"warnings": ["The first layer's atoms have moved sideways against one another by 1.0 Å in rms, so that layer has turned or rearranged under the rest of the film, and the results are for that structure. In PET-MAD this placing takes 1.31 J/m² to part, against a median of 1.30 for all 16."]}, "run_times": ["search of a film's placings with PET-MAD (132 atoms): 70 s on 16 vCPUs (AMD EPYC).", "r²SCAN+rVV10 relaxation of a slab, 5 runs (36 to 132 atoms): 54 to 1,636 s each on 16 vCPUs (AMD EPYC, Intel Xeon)."]}